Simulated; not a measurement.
{"formula": "C22H28Cd2Cl2N4O6", "space_group": "P-1", "property": "relaxed structure and formation energy", "method": {"name": "r²SCAN+rVV10", "program": "dft", "known_error": "On molecular and organic crystals with hydrogen in our tests, none with a Hubbard U, it put 14 formation energies 0.1 eV per atom below their measured enthalpies, and made volumes 5% too small, on average. Its competing phases and elements may have used one too. Put on one zero, their energies agreed within 0.13 meV per atom in nine of ten, but about one magnetic run in fifty ended in another state."}, "notes": ["The hull is built from a list of measured and predicted phases of these elements, in the same method. Most of those were relaxed by a learned potential and then loosely by DFT, which in a few left the potential's cell as it was.", "The formation energy leaves out zero-point energy, which matters with so much hydrogen, and in our tests those of compounds rich in N–H bonds lay 0.06 to 0.19 eV per atom below their measured enthalpies.", "An organic compound can lie far above the hull and still keep, since its bonds change only over high barriers.", "The groups are judged by their atoms' distances, and leave out bonds to metals.", "A label such as N1 counts that element's sites, in the structure's order.", "The formation energy is relative to N₂ molecules, H₂ molecules, hcp Cd, graphite, O₂ molecules and Cl₂ molecules.", "Our list of phases has no other structure of this formula, so none was compared.", "The gap in r²SCAN+rVV10 is typically 20 to 30% too narrow, by our tests."], "structure": {"cell": {"a": 7.177, "b": 9.408, "c": 10.245, "alpha": 98.9, "beta": 98.25, "gamma": 90.66}, "sites": [["N", "2i", 0.0175, 0.1849, 0.3071], ["N", "2i", 0.1966, 0.2566, 0.5023], ["H", "2i", 0.0556, 0.6429, 0.1957], ["H", "2i", 0.0545, 0.9215, 0.3689], ["H", "2i", 0.0687, 0.6116, 0.8697], ["H", "2i", 0.2123, 0.9789, 0.519], ["H", "2i", 0.2531, 0.7214, 0.4109], ["H", "2i", 0.251, 0.2458, 0.5988], ["H", "2i", 0.334, 0.5521, 0.5735], ["H", "2i", 0.3829, 0.8154, 0.6358], ["H", "2i", 0.36, 0.4323, 0.8526], ["H", "2i", 0.4181, 0.2695, 0.2898], ["H", "2i", 0.4404, 0.6263, 0.0482], ["H", "2i", 0.5418, 0.3465, 0.7749], ["H", "2i", 0.4304, 0.0781, 0.259], ["H", "2i", 0.4849, 0.8188, 0.9165], ["Cd", "2i", 0.1459, 0.963, 0.8677], ["C", "2i", 0.0167, 0.4248, 0.2262], ["C", "2i", 0.0627, 0.33, 0.3166], ["C", "2i", 0.0865, 0.5656, 0.2634], ["C", "2i", 0.0816, 0.0022, 0.4586], ["C", "2i", 0.0997, 0.146, 0.4198], ["C", "2i", 0.1758, 0.3768, 0.4406], ["C", "2i", 0.2002, 0.6106, 0.3868], ["C", "2i", 0.247, 0.5173, 0.4781], ["C", "2i", 0.359, 0.2069, 0.8495], ["C", "2i", 0.4635, 0.3481, 0.8586], ["C", "2i", 0.4878, 0.8202, 0.7248], ["O", "2i", 0.2711, 0.1475, 0.7389], ["O", "2i", 0.3552, 0.1512, 0.9545], ["O", "2i", 0.3897, 0.8081, 0.8344], ["Cl", "2i", 0.1417, 0.8746, 0.0927]], "relaxed_in": "r²SCAN+rVV10", "before_relaxation": {"source": "a measured one from the Crystallography Open Database", "space_group": "P-1", "cell": {"a": 7.398, "b": 9.639, "c": 10.228, "alpha": 96.79, "beta": 98.15, "gamma": 90.45}, "sites": [["N", "2i", 0.0073, 0.1766, 0.2956], ["N", "2i", 0.1795, 0.2507, 0.4872], ["H", "2i", 0.0376, 0.6073, 0.1705], ["H", "2i", 0.0536, 0.9314, 0.3808], ["H", "2i", 0.0683, 0.6214, 0.8785], ["H", "2i", 0.1924, 0.9834, 0.5083], ["H", "2i", 0.2151, 0.6833, 0.3692], ["H", "2i", 0.2404, 0.249, 0.5651], ["H", "2i", 0.2948, 0.534, 0.5282], ["H", "2i", 0.396, 0.7727, 0.6534], ["H", "2i", 0.3977, 0.413, 0.9156], ["H", "2i", 0.4189, 0.2553, 0.2596], ["H", "2i", 0.4246, 0.6663, 0.1114], ["H", "2i", 0.4396, 0.378, 0.7695], ["H", "2i", 0.4694, 0.1024, 0.2858], ["H", "2i", 0.4727, 0.8331, 0.9104], ["Cd", "2i", 0.15, 0.9673, 0.8721], ["C", "2i", 0.0032, 0.409, 0.2023], ["C", "2i", 0.0497, 0.3188, 0.2976], ["C", "2i", 0.0669, 0.5445, 0.2322], ["C", "2i", 0.0768, 0.0027, 0.4568], ["C", "2i", 0.0881, 0.1419, 0.4102], ["C", "2i", 0.157, 0.3657, 0.4174], ["C", "2i", 0.1745, 0.5905, 0.3527], ["C", "2i", 0.2225, 0.5031, 0.4478], ["C", "2i", 0.3471, 0.2083, 0.8436], ["C", "2i", 0.4492, 0.3457, 0.8554], ["C", "2i", 0.483, 0.8087, 0.7288], ["O", "2i", 0.2646, 0.1554, 0.7353], ["O", "2i", 0.3449, 0.1502, 0.9476], ["O", "2i", 0.3976, 0.8247, 0.8426], ["Cl", "2i", 0.1387, 0.8804, 0.0962]]}}, "values": {"formation_energy_eV_per_atom": -0.363, "energy_above_hull_meV_per_atom": 135, "cohesive_energy_eV_per_atom": 4.68, "band_gap_eV": 3.89, "gap_is_direct": true, "least_direct_gap_eV": 3.89, "density_g_per_cm3": 1.82, "volume_Å3_per_atom": 10.56, "magnetic_order": "none", "covalent_groups_of_non_metals_per_formula_unit": {"C16H14N4": 1, "CH4O": 2, "C2H3O2": 2}, "dimensions_of_bonding": 1, "is_polar": false, "nearest_neighbours_Å": {"H–O": 1.0, "N–H": 1.03, "H–C": 1.08, "C–O": 1.26, "N–C": 1.32, "N–Cd": 2.26, "Cd–Cl": 2.57}, "neighbours": {"N1": "2 C at 1.32 and 1.39 Å (106° apart) and 1 Cd at 2.26 Å", "N2": "1 H at 1.03 Å and 2 C at 1.35 and 1.38 Å (C–N–C 108°)", "H1, H2, H3, H4, H5, H7, H8, H9, H10, H11, H12 and H13": "1 C at 1.08 to 1.09 Å", "H6": "1 N at 1.03 Å, facing 1 O at 1.81 Å (N–H···O 151°)", "H14": "1 O at 1.00 Å, facing 1 O at 1.61 Å (O–H···O 175°)", "Cd": "1 N at 2.26 Å, 3 O (1 at 2.29, 1 at 2.32 and 1 at 2.56 Å) and 2 Cl at 2.57 and 2.62 Å", "C1, C3, C7 and C8": "1 H at 1.08 Å and 2 C at 1.39 to 1.41 Å (C–C–C 116 to 122°)", "C2 and C6": "1 N at 1.38 to 1.39 Å and 2 C at 1.39 to 1.41 Å", "C4": "2 H at 1.09 Å (109° apart) and 2 C at 1.48 and 1.55 Å (C–C–C 110°)", "C5": "2 N at 1.32 and 1.35 Å and 1 C at 1.48 Å", "C9": "2 O at 1.26 and 1.27 Å (121° apart) and 1 C at 1.50 Å", "C10": "3 H at 1.09 Å and 1 C at 1.50 Å", "C11": "3 H at 1.09 Å and 1 O at 1.43 Å", "O1 and O2": "1 C at 1.26 to 1.27 Å and 1 Cd at 2.29 to 2.56 Å (C–O–Cd 87 to 99°)", "O3": "1 H at 1.00 Å, 1 C at 1.43 Å and 1 Cd at 2.32 Å (C–O–Cd 118°)", "Cl": "2 Cd at 2.57 and 2.62 Å (89° apart)"}, "shortest_distances_of_other_pairs_Å": {"Cd–C": 2.79, "Cd–Cd": 3.65}, "lowest_mixture_of_other_formulas": [{"formula": "C", "share_of_atoms": 0.32}, {"formula": "NH3·H2O", "space_group": "Pbca", "share_of_atoms": 0.219, "formation_energy_eV_per_atom": -0.675}, {"formula": "Cd(NH3)2Cl2", "space_group": "C2/m", "share_of_atoms": 0.172, "formation_energy_eV_per_atom": -0.738, "structure_is_from": "the Materials Project"}, {"formula": "CH4", "space_group": "I-43m", "share_of_atoms": 0.117, "formation_energy_eV_per_atom": -0.258, "structure_is_from": "the Materials Project"}, {"formula": "H2O", "space_group": "R-3", "share_of_atoms": 0.094, "formation_energy_eV_per_atom": -1.067, "structure_is_from": "the Materials Project"}, {"formula": "Cd(OH)2", "space_group": "Cm", "share_of_atoms": 0.078, "formation_energy_eV_per_atom": -1.19, "structure_is_from": "the Materials Project"}], "energy_above_that_mixture_meV_per_atom": 135}, "measured": ["Measured at an unlisted temperature: a = 7.398 Å, b = 9.639 Å, c = 10.228 Å, α = 96.79°, β = 98.15° and γ = 90.45° (Yang et al., Acta Crystallographica E, 2010; COD 2225896). The relaxed volume is 5.7% smaller. In the measured cell, the relaxed fractional coordinates put the farthest atom 0.81 Å from its measured place."], "notes_on_the_results": {"notes": ["DFT reaches this structure both by itself and after a learned potential has taken the relaxation's first steps. No distortion of lower symmetry was looked for, except any that an order of spins or orbitals brings, so the crystal may be unstable against one.", "Its volume ends 6% smaller than in the measured structure from which it began. The calculation leaves out thermal and zero-point expansion.", "Through its 1 N, 3 O and 2 Cl, Cd shares an edge with 1 Cd. That count leaves out C.", "The strongest bonds, judged by their lengths, form chains, and the shortest contact between those is H–O at 1.61 Å. Between atoms other than H it is O–O at 2.60 Å.", "No moments survive from a start with parallel spins.", "The band gap is direct, at the zone-boundary point k = (0, 0.5, 0). The valence bands are as high at a point near k = (0.24, −0.37, 0.47), to within 0.01 eV. The conduction bands are as low at the zone-boundary point k = (0, 0.5, −0.5), to within 0.01 eV. Here k is in the reciprocal axes of the conventional cell."]}, "run_times": {"relaxation_and_ground_state": ["The learned potential PET-MAD, first guess at the structure, which DFT may not use (64 atoms): 43 s on 4 vCPUs (AMD EPYC).", "r²SCAN+rVV10 single point, 2 runs (64 atoms, 18 k-points, spin-polarised): 18 to 21 s each on 16 vCPUs (AMD EPYC).", "r²SCAN+rVV10 relaxation, 3 runs (64 atoms): from 35 s (64 k-points, 2 steps) to 98 s (18 k-points, 19 steps) on 16 vCPUs (AMD EPYC), summing to 2.9 min.", "r²SCAN+rVV10 single point with band energies, 2 runs (64 atoms, 18 k-points): 24 s (bands at 45 k-points) and 28 s (bands at 79 k-points) on 16 vCPUs (AMD EPYC).", "Together these used 73 vCPU-minutes."]}}